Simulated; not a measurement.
{"material": "amorphous CaMgSi₂O₆", "defect": "Fe in place of Mg", "method": "These results are calculated by density functional theory, in the hybrid HSE06 unless a key names another functional. The film is modelled by 6 periodic cells, with no surface, which were chosen from 8 for a low energy, a wide gap and few dangling bonds. First the learned potential PET-MAD-S 1.6 quenched them from the melt at about 70 K/ps, with springs to keep hot anions from pairing. r²SCAN then aged each by keeping whichever of over 100 local disturbances lowered it, and r²SCAN+rVV10 relaxed it to zero stress. Plain r²SCAN then relaxed its atoms once more. Each site is a random Mg atom of a cell. The film only relaxes about the defect, and isn't melted or annealed with it, so an impurity that was there during growth may be bonded otherwise. Our plane-wave PAW DFT code relaxed each charge at fixed volume and spin, first in r²SCAN (500 eV) from distorted starts and from the neighbouring charges' structures, and then in HSE06 (450 eV) from the best of those, at the k-point (¼, ¼, ¼), with Γ too for the band edges. Spin–orbit coupling and zero-point motion are left out. Charged cells have Kumagai and Oba's correction, and vertical levels that of Gake et al., both in our own code, with the film's dielectric constants from perturbation theory in r²SCAN, at Γ in one to three of its cells.", "known_error": "In our tests, mostly on vacancies, H and main-group guests in oxides and nitrides, a site's thermodynamic level in HSE06 moved by 0.05 eV in VASP at the same structures (root mean square), by 0.2 in a cell four times as large, and by 0.2 with 60% more starts, which moved a mean of six sites by 0.1. Most hardly moved, and a few by 1 eV or more. Those starts moved HSE06's vertical levels by 0.4 eV, and formation energies in both HSE06 and r²SCAN by 0.2, apart from two sites in Si₃N₄. Where we compared them, HSE06's gaps of such cells lay from about 1.5 eV under measured ones (SiO₂ and AlN) to about 1 over (Nb₂O₅), so whether a level near an edge is in a real film's gap isn't settled.", "check_against_measurements": "In HSE06, eleven vertical levels in amorphous oxides were 0.9 eV from measured absorption, photoemission and detrapping energies (root mean square), which misses our bar of 0.6, though an absorption also has the attraction that these leave out. The error in a change was 1.2 eV, against 2.1 for predicting none. HSE06's thermodynamic levels in two silicate glasses failed against redox potentials in melts: under 80% of pairs were in order, and changes were worse than predicting none. A melt compensates each charge and these cells don't, and the errors follow the defect's charge, by about 1 eV for each unit.", "warnings": ["Some of these results are doubtful; see the notes after them."], "definitions": "A level is the Fermi level at which two relaxed charges are equal in energy, whatever barrier lies between them. A vertical level keeps the atoms of its first charge, and has no attraction between electron and hole. Each method's edges are its own highest filled and lowest empty levels of the same cell with nothing added. They can be tail states, and they and the film's own traps can lie on the miscoordinated atoms that a fast quench leaves. U is the level at which a charge gains an electron less that at which it loses one. It is given only at sites where every carrier is on or beside the defect, and the spin on the Fe changes in both steps with no bond between anions made or broken, so its mean needn't be the difference of the mean levels. A carrier counts as spread if under about half of it lies in a sphere of 15 atoms' volume. So small a cell can't hold a shallow, hydrogen-like state. A state with no unpaired electron is spin-restricted. Each method has its own state of each charge, which is the lowest that it found, except that one with a spread carrier has to be 0.7 eV lower to count, and one with a carrier trapped elsewhere 0.5 eV. Charges that weren't tried can be lower, as the film itself can trap further carriers. A bond is any contact within 0.45 Å of the covalent radii's sum that no third atom bridges at over 80°. Formation energies have the Fermi level at the method's own valence edge, and exchange atoms with bcc Fe and hcp Mg. They leave out what the glass itself gained, where undoing the defect shows a gain. If the Fe held all the change, its formal valence would be the charge plus 2. An atom's spin or share is that in its Voronoi cell.", "charges_tried": ["+2", "+1", "0", "−1"], "site": "4 of 6", "place_angstrom": [1.49, 4.46, 1.99], "bonds_of_the_Mg_that_was_there_in_r2scan": "O at 1.93, O at 1.96, O at 1.98, O at 1.98 Å", "the_host_cells_atoms_by_number_of_bonds_in_r2scan": {"Ca": {"4": 1, "5": 4, "6": 5, "7": 1}, "Mg": {"4": 4, "5": 7}, "O": {"2": 11, "3": 42, "4": 13}, "Si": {"4": 22}}, "structure_before_relaxing_made_from_the_r2scan_host": {"lattice_angstrom": [[11.343, 0.057, 0.0], [0.058, 11.395, -0.251], [0.002, -0.251, 11.017]], "positions_angstrom": {"Ca1": [9.74, 6.08, 0.68], "Ca2": [1.44, 9.0, 1.91], "Ca3": [11.19, 1.5, 0.93], "Ca4": [4.5, 10.81, 10.81], "Ca5": [0.21, 0.05, 8.86], "Ca6": [8.15, 11.49, 0.77], "Ca7": [9.05, 7.03, 7.7], "Ca8": [1.34, 5.03, 6.25], "Ca9": [0.21, 9.25, 5.75], "Ca10": [2.11, 8.41, 9.28], "Ca11": [7.04, 3.96, 7.82], "Mg12": [3.74, 5.8, 9.01], "Mg13": [7.91, 10.16, 3.95], "Mg14": [3.26, 5.92, 3.61], "Mg15": [4.81, 8.85, 3.71], "Mg16": [9.3, 4.92, 5.45], "Mg17": [9.92, 8.51, 2.74], "Mg18": [0.44, 1.42, 6.07], "Mg19": [5.78, 10.56, 5.86], "Mg20": [6.53, 6.47, 10.33], "Mg21": [8.89, 1.42, 6.71], "O22": [7.47, 6.78, 0.96], "O23": [4.05, 0.11, 7.02], "O24": [3.57, 7.67, 4.69], "O25": [5.44, 8.32, 1.81], "O26": [10.06, 6.49, 2.91], "O27": [6.92, 4.57, 10.05], "O28": [2.56, 3.84, 10.06], "O29": [3.42, 5.03, 5.41], "O30": [4.75, 4.61, 7.83], "O31": [10.92, 6.21, 5.46], "O32": [5.63, 3.71, 1.12], "O33": [6.56, 8.8, 4.92], "O34": [6.45, 6.7, 3.52], "O35": [0.39, 4.38, 8.64], "O36": [10.54, 2.35, 7.45], "O37": [7.89, 1.87, 8.32], "O38": [1.27, 5.61, 3.55], "O39": [9.58, 3.29, 9.74], "O40": [10.47, 1.43, 4.28], "O41": [5.53, 6.78, 6.14], "O42": [3.65, 10.11, 8.99], "O43": [7.43, 2.06, 10.84], "O44": [8.14, 2.99, 5.79], "O45": [3.64, 2.12, 0.51], "O46": [9.16, 1.87, 1.98], "O47": [3.39, 4.06, 2.4], "O48": [4.75, 1.64, 2.66], "O49": [0.55, 2.86, 2.51], "O50": [8.25, 4.25, 1.33], "O51": [5.83, 3.97, 5.58], "O52": [7.99, 6.36, 5.69], "O53": [10.79, 8.42, 0.98], "O54": [7.26, 7.77, 9.12], "O55": [0.44, 4.94, 0.38], "O56": [0.19, 9.43, 9.8], "O57": [8.95, 9.34, 10.53], "O58": [3.76, 1.79, 8.99], "O59": [10.05, -0.2, 7.14], "O60": [1.87, 9.71, 7.22], "O61": [0.37, 11.12, 2.07], "O62": [9.4, 8.78, 6.39], "O63": [0.48, 3.27, 5.21], "O64": [9.35, 4.74, 7.53], "O65": [9.61, 0.71, 10.24], "O66": [6.88, 0.03, 2.92], "O67": [7.95, 10.09, 8.19], "O68": [0.39, 8.13, 3.78], "O69": [3.7, 2.67, 6.44], "O70": [9.69, 3.85, 3.65], "O71": [7.8, 11.01, 5.81], "O72": [1.39, 1.41, 10.32], "O73": [9.86, 10.29, 3.7], "O74": [3.15, 7.07, 1.95], "O75": [4.8, 10.76, 4.0], "O76": [4.46, 9.12, 6.64], "O77": [3.15, 6.99, 7.43], "O78": [3.3, 9.18, 0.49], "O79": [0.87, 11.1, 4.72], "O80": [4.62, 6.76, 10.58], "O81": [1.92, 6.23, 9.69], "O82": [7.18, 3.17, 3.38], "O83": [6.55, 10.14, 10.45], "O84": [10.15, 7.13, 9.7], "O85": [6.02, 1.45, 4.98], "O86": [7.99, 8.73, 2.59], "O87": [1.72, 1.22, 7.45], "Si88": [7.59, 9.28, 9.56], "Si89": [6.81, 2.87, 4.91], "Si90": [11.33, 6.6, 3.91], "Si91": [7.01, 3.84, 0.29], "Si92": [8.66, 1.89, 9.73], "Si93": [5.57, 0.62, 3.62], "Si94": [11.11, 11.32, 3.56], "Si95": [3.27, 1.5, 7.45], "Si96": [4.08, 7.52, 6.23], "Si97": [11.07, 2.92, 3.87], "Si98": [1.23, 4.84, 10.01], "Si99": [3.4, 10.12, 7.42], "Si100": [6.74, 7.16, 5.1], "Si101": [6.93, 7.59, 2.2], "Si102": [10.3, 3.69, 8.31], "Si103": [2.75, 2.22, 10.19], "Si104": [4.34, 2.96, 1.75], "Si105": [8.82, 10.2, 6.83], "Si106": [4.09, 7.81, 0.89], "Si107": [10.4, 8.53, 10.46], "Si108": [8.59, 3.21, 2.57], "Si109": [4.38, 4.15, 6.32], "Fe110": [1.49, 4.46, 1.99]}}, "gap_in_hse06_ev": 5.76, "gap_in_r2scan_ev": 4.65, "levels": [{"charges": "+2/+1", "above_valence_edge_in_hse06_ev": 0.21, "below_conduction_edge_in_hse06_ev": 5.55, "above_valence_edge_in_r2scan_ev": 0.09}, {"charges": "+1/0", "above_valence_edge_in_hse06_ev": 2.72, "below_conduction_edge_in_hse06_ev": 3.04, "above_valence_edge_in_r2scan_ev": 2.22}, {"charges": "0/−1", "above_valence_edge_in_hse06_ev": 5.74, "below_conduction_edge_in_hse06_ev": 0.02, "above_valence_edge_in_r2scan_ev": 4.55}], "vertical_levels": [{"from_charge": "+2", "to_charge": "+1", "above_valence_edge_in_hse06_ev": 1.87, "below_conduction_edge_in_hse06_ev": 3.89}, {"from_charge": "+1", "to_charge": "0", "above_valence_edge_in_hse06_ev": 4.2, "below_conduction_edge_in_hse06_ev": 1.57}, {"from_charge": "0", "to_charge": "+1", "above_valence_edge_in_hse06_ev": 1.22, "below_conduction_edge_in_hse06_ev": 4.54}, {"from_charge": "−1", "to_charge": "0", "above_valence_edge_in_hse06_ev": 3.72, "below_conduction_edge_in_hse06_ev": 2.04}], "u_by_charge_in_hse06_ev": {"+1": 2.51, "0": 3.02}, "states_in_hse06": [{"charge": "+2", "unpaired_electrons": 4, "carriers": "on or beside the defect", "lowest_of_the_charges_tried_at_fermi_levels": "below 0.21 eV", "formation_energy_in_r2scan_ev": 1.34, "correction_included_in_hse06_ev": 0.77, "bonds_of_the_added_Fe": "O at 1.79, O at 1.82, O at 1.87, O at 1.90, O at 1.94 Å", "atoms_with_most_spin": [{"atom": "Fe110", "spin": 3.57}, {"atom": "O49", "spin": 0.17, "from_the_added_atom_angstrom": 1.9, "bonds": "Si at 1.62, Fe at 1.94, Ca at 2.24 Å"}], "other_minima": [{"uncorrected_energy_over_this_in_hse06_ev": 0.18, "unpaired_electrons": 6, "carriers": "some trapped elsewhere in the film"}], "unpaired_electrons_tried_in_either_method": [0, 2, 4, 6], "starts": {"HSE06": 2, "r²SCAN": 21}, "largest_force_ev_per_angstrom": 0.016, "relaxed_positions_of_atoms_that_moved_over_0.15_angstrom": {"Ca1": [9.49, 5.93, 0.91], "Ca2": [1.57, 9.11, 2.0], "Ca3": [11.1, 1.39, 0.83], "Ca4": [4.85, 10.74, 11.03], "Ca5": [0.35, -0.11, 8.84], "Ca6": [8.3, 11.22, 0.88], "Ca7": [9.05, 7.29, 7.49], "Ca8": [1.2, 4.35, 6.41], "Ca9": [0.94, 9.03, 5.72], "Ca10": [2.46, 8.6, 9.41], "Ca11": [6.91, 3.95, 7.96], "Mg14": [2.94, 6.38, 3.94], "Mg18": [0.38, 1.25, 5.96], "Mg19": [5.99, 10.72, 5.84], "Mg21": [8.86, 1.62, 6.66], "O23": [4.03, 0.5, 7.21], "O24": [3.45, 8.06, 5.04], "O25": [5.59, 8.6, 1.7], "O28": [2.2, 3.56, 10.99], "O29": [3.17, 5.32, 5.57], "O30": [4.75, 4.78, 7.79], "O31": [11.07, 5.75, 5.29], "O33": [6.68, 8.97, 4.88], "O34": [6.39, 6.93, 3.48], "O35": [0.16, 4.63, 8.73], "O36": [10.45, 2.95, 7.04], "O38": [1.27, 5.47, 3.05], "O40": [10.53, 1.36, 4.11], "O41": [5.6, 7.0, 6.09], "O42": [3.91, 10.4, 9.17], "O44": [7.9, 3.19, 5.88], "O45": [3.76, 1.81, 0.53], "O47": [3.15, 3.83, 2.3], "O48": [4.67, 1.67, 2.83], "O49": [0.4, 2.99, 2.19], "O50": [8.15, 4.14, 1.39], "O51": [5.51, 3.99, 5.38], "O52": [8.1, 6.57, 5.54], "O53": [10.99, 8.41, 1.08], "O55": [0.35, 5.33, 0.47], "O56": [0.36, 9.28, 9.78], "O57": [9.16, 9.05, 10.46], "O58": [3.42, 2.31, 9.06], "O59": [10.2, 0.18, 7.12], "O60": [2.13, 9.95, 7.41], "O62": [10.03, 8.99, 6.32], "O63": [0.82, 2.96, 4.85], "O64": [9.05, 5.01, 7.71], "O67": [8.39, 9.83, 8.06], "O68": [0.62, 7.83, 3.81], "O69": [3.35, 3.0, 6.53], "O71": [8.05, 11.04, 5.77], "O72": [1.42, 1.07, 10.4], "O73": [9.9, 10.27, 3.5], "O74": [3.45, 7.44, 2.35], "O76": [4.74, 9.48, 6.8], "O77": [3.54, 7.39, 7.77], "O79": [0.89, 10.94, 4.64], "O80": [4.6, 6.76, 10.75], "O83": [6.87, 10.14, 10.33], "O84": [10.63, 6.87, 9.87], "O86": [8.1, 8.81, 2.49], "O87": [1.54, 1.4, 7.47], "Si88": [7.83, 9.21, 9.47], "Si89": [6.63, 2.92, 4.94], "Si90": [11.35, 6.36, 3.8], "Si95": [3.07, 1.79, 7.55], "Si96": [4.27, 7.88, 6.45], "Si97": [11.13, 2.84, 3.68], "Si98": [0.54, 5.68, 9.96], "Si99": [3.65, 10.45, 7.61], "Si100": [6.8, 7.34, 5.03], "Si101": [6.97, 7.75, 2.15], "Si102": [10.1, 3.91, 8.29], "Si103": [2.63, 2.07, 10.45], "Si104": [4.28, 2.79, 1.74], "Si105": [9.21, 10.32, 6.72], "Si106": [4.2, 7.94, 1.01], "Si107": [10.67, 8.43, 10.56], "Si108": [8.53, 3.08, 2.6], "Si109": [4.22, 4.38, 6.31], "Fe110": [1.59, 4.39, 1.56]}}, {"charge": "+1", "unpaired_electrons": 5, "carriers": "on or beside the defect", "lowest_of_the_charges_tried_at_fermi_levels": "above 0.21 eV and below 2.72 eV", "formation_energy_in_r2scan_ev": 1.43, "correction_included_in_hse06_ev": 0.26, "bonds_of_the_added_Fe": "O at 1.85, O at 1.86, O at 1.88, O at 1.93 Å", "atoms_with_most_spin": [{"atom": "Fe110", "spin": 4.26}, {"atom": "O38", "spin": 0.18, "from_the_added_atom_angstrom": 1.9, "bonds": "Si at 1.66, Fe at 1.86, Mg at 2.02 Å"}, {"atom": "O47", "spin": 0.17, "from_the_added_atom_angstrom": 1.9, "bonds": "Si at 1.60, Fe at 1.85 Å"}, {"atom": "O49", "spin": 0.16, "from_the_added_atom_angstrom": 1.9, "bonds": "Si at 1.62, Fe at 1.88, Ca at 2.25 Å"}], "other_minima": [{"uncorrected_energy_over_this_in_hse06_ev": 0.12, "unpaired_electrons": 5}], "unpaired_electrons_tried_in_either_method": [1, 3, 5], "starts": {"HSE06": 2, "r²SCAN": 13}, "largest_force_ev_per_angstrom": 0.051, "relaxed_positions_of_atoms_that_moved_over_0.15_angstrom": {"Ca3": [11.16, 1.29, 0.85], "Ca5": [0.31, -0.1, 8.86], "Ca7": [9.01, 7.21, 7.71], "Ca8": [1.2, 4.44, 6.34], "Ca9": [0.56, 9.03, 5.72], "Mg14": [3.05, 6.24, 3.87], "Mg18": [0.3, 1.23, 6.04], "Mg21": [8.82, 1.59, 6.64], "O24": [3.54, 7.89, 4.91], "O28": [2.46, 3.75, 10.17], "O29": [3.2, 5.21, 5.54], "O31": [10.98, 5.87, 5.39], "O36": [10.47, 2.79, 7.1], "O38": [1.25, 5.47, 3.36], "O40": [10.43, 1.28, 4.18], "O42": [3.65, 10.31, 9.07], "O44": [7.92, 3.17, 5.84], "O45": [3.74, 1.97, 0.36], "O47": [3.25, 3.83, 2.2], "O49": [0.44, 2.82, 2.32], "O51": [5.57, 4.05, 5.33], "O52": [8.07, 6.52, 5.62], "O58": [3.68, 1.92, 8.86], "O59": [10.11, 0.1, 7.15], "O62": [9.76, 8.95, 6.45], "O63": [0.73, 2.91, 4.94], "O64": [9.16, 4.93, 7.66], "O67": [8.15, 10.03, 8.16], "O68": [0.44, 7.9, 3.78], "O69": [3.47, 2.82, 6.38], "O73": [9.88, 10.16, 3.62], "O74": [3.24, 7.18, 2.15], "O76": [4.63, 9.29, 6.79], "O77": [3.39, 7.21, 7.68], "O79": [0.84, 10.95, 4.73], "Si89": [6.66, 2.96, 4.86], "Si90": [11.28, 6.4, 3.88], "Si95": [3.15, 1.59, 7.37], "Si96": [4.2, 7.71, 6.4], "Si97": [11.05, 2.74, 3.76], "Si99": [3.48, 10.25, 7.5], "Si102": [10.19, 3.84, 8.28], "Si104": [4.34, 2.81, 1.63], "Si105": [9.02, 10.33, 6.81], "Si109": [4.26, 4.26, 6.27], "Fe110": [1.49, 4.32, 1.92]}}, {"charge": "0", "unpaired_electrons": 4, "carriers": "on or beside the defect", "lowest_of_the_charges_tried_at_fermi_levels": "above 2.72 eV and below 5.74 eV", "formation_energy_in_r2scan_ev": 3.66, "bonds_of_the_added_Fe": "O at 1.99, O at 1.99, O at 2.01, O at 2.05 Å", "atoms_with_most_spin": [{"atom": "Fe110", "spin": 3.7}], "other_minima": [{"uncorrected_energy_over_this_in_hse06_ev": 0.36, "unpaired_electrons": 4}], "unpaired_electrons_tried_in_either_method": [0, 2, 4], "starts": {"HSE06": 2, "r²SCAN": 15}, "largest_force_ev_per_angstrom": 0.04}, {"charge": "−1", "unpaired_electrons": 3, "carriers": "on or beside the defect", "lowest_of_the_charges_tried_at_fermi_levels": "above 5.74 eV", "formation_energy_in_r2scan_ev": 8.21, "correction_included_in_hse06_ev": 0.1, "bonds_of_the_added_Fe": "O at 1.91, O at 1.94, O at 2.12 Å", "atoms_with_most_spin": [{"atom": "Fe110", "spin": 3.05}], "other_minima": [{"uncorrected_energy_over_this_in_hse06_ev": -0.29, "unpaired_electrons": 5, "carriers": "some trapped elsewhere in the film"}], "unpaired_electrons_tried_in_either_method": [1, 3, 5], "starts": {"HSE06": 3, "r²SCAN": 15}, "largest_force_ev_per_angstrom": 0.013, "relaxed_positions_of_atoms_that_moved_over_0.15_angstrom": {"Ca2": [1.42, 9.14, 1.73], "Ca11": [7.12, 3.84, 7.73], "Mg14": [3.39, 5.78, 3.61], "Mg15": [4.59, 8.67, 3.55], "Mg16": [9.49, 5.48, 5.04], "Mg19": [5.68, 10.53, 5.72], "O25": [5.6, 8.47, 1.62], "O26": [10.08, 6.56, 3.21], "O28": [2.49, 3.82, 9.76], "O31": [11.21, 6.56, 5.5], "O32": [5.68, 3.64, 0.99], "O34": [6.32, 6.8, 3.46], "O35": [0.35, 4.45, 8.41], "O38": [1.41, 5.71, 3.55], "O39": [9.53, 3.37, 9.5], "O44": [7.98, 2.68, 5.78], "O45": [3.5, 2.34, 0.54], "O47": [3.78, 4.02, 2.72], "O48": [4.82, 1.44, 2.34], "O52": [8.0, 6.53, 5.54], "O55": [0.26, 4.76, 0.09], "O64": [9.34, 4.79, 7.25], "O65": [9.73, 0.8, 10.23], "O68": [0.53, 8.29, 3.62], "O74": [3.43, 7.36, 2.19], "O75": [4.7, 10.64, 3.79], "O77": [3.25, 6.98, 7.54], "O85": [5.8, 1.37, 4.82], "Si89": [6.71, 2.73, 4.87], "Si90": [11.55, 6.78, 3.9], "Si93": [5.51, 0.48, 3.46], "Si98": [1.15, 4.81, 9.82], "Si102": [10.26, 3.74, 8.07], "Fe110": [1.07, 4.9, 1.81]}}], "notes_on_the_results": {"warnings": ["HSE06 often shares a hole between two O in silica, as at five of our six sites of Al there, where spin resonance finds it on one."]}}